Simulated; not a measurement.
{"formula": "BaV2O6", "space_group": "P2_1/c", "property": "orbital make-up of the electronic states", "method": {"name": "r²SCAN, with Löwdin's projections of the states", "program": "our DFT code", "known_error": "In our tests on 61 crystals, our DFT code and VASP agreed within 0.05 eV on a centre and 1 point on a share nine times in ten, but another choice of orbitals often changes a share by 10 to 60% of itself, and typically moves a centre by 0.1 eV, or by 0.3 for an early metal's d and 0.7 for a metal's p."}, "notes": ["Our DFT code projects the states on free atoms' orbitals, made orthogonal by Löwdin's method, and our own script averages over energy, so counts and shares are approximate.", "A shell's centre is the mean energy of the middle 80% of its filled states, over all its element's atoms, and its marks are the means around their 10% and 90% points. Its count includes its share of the bonds, so a formally empty shell has one too.", "What a shell has below the lowest energy that is counted, as in the 2s bands of N, O and F, is left out, so its count can be short.", "Energies are from the valence-band top, and states are counted down to −12 eV, or −17 for Ba 5p. A shell may have gaps between its marks, so its centre is a mean and needn't be a level. Weight in a distant band can pull a mark far out, and the centre too.", "The shares of the highest filled and the lowest empty state are means over any states that are degenerate with them. Those within 0.3 eV can differ, since a flatter band nearby can outweigh that state.", "The rest of the states lies in shells that aren't named, such as most elements' outer s, or in no orbital, as between the atoms. Most metals' empty p shells aren't projected on, so their neighbours' counts and shares take in part of that weight.", "The empty d shell of Ba is projected on for the shares, and not for the counts.", "The d shell of Ba is wide enough to take in part of the neighbours' states, so its weight in the filled states can be too high.", "These states are calculated without spin–orbit coupling, which would split Ba 5p.", "The remaining notes are on the crystal's structure and ground state.", "In our tests on thirteen oxides of pentavalent V, the gap in r²SCAN was from 13% narrower than the measured one to 30% wider, and more often wider."], "structure": {"cell": {"a": 4.563, "b": 5.302, "c": 9.934, "beta": 93.85}, "sites": [["Ba", "2a", 0, 0, 0], ["V", "4e", 0.4071, 0.029, 0.3559], ["O", "4e", 0.0488, 0.0395, 0.3491], ["O", "4e", 0.4886, 0.6551, 0.716], ["O", "4e", 0.4976, 0.7182, 0.9766]], "relaxed_in": "r²SCAN", "starting_structure": "a guess, made by putting other elements into another crystal's structure, and relaxing or resizing it with learned potentials"}, "values": {"filled_shells": {"Ba 5p": {"electrons_per_atom": 5.9, "centre_eV": -10.2, "lower_mark_eV": -10.3, "upper_mark_eV": -9.3}, "V 3d": {"electrons_per_atom": 2.9, "centre_eV": -3.28, "lower_mark_eV": -4.4, "upper_mark_eV": -1.6}, "O 2p": {"electrons_per_atom": 4.8, "centre_eV": -2.17, "lower_mark_eV": -4.1, "upper_mark_eV": -0.4}}, "shares_within_0.3_eV_of_the_valence_band_top_percent": {"O 2p": 94, "V 3d": 4, "Ba 5d": 1, "the rest": 2}, "shares_within_0.3_eV_of_the_conduction_band_bottom_percent": {"V 3d": 80, "O 2p": 18, "Ba 5d": 1, "the rest": 2}, "shares_of_the_highest_filled_state_percent": {"O 2p": 93, "V 3d": 6, "the rest": 2}, "shares_of_the_lowest_empty_state_percent": {"V 3d": 80, "O 2p": 17, "Ba 5d": 2, "the rest": 1}}, "ground_state": {"method": "r²SCAN", "program": "our DFT code", "energy_above_hull_meV_per_atom": 26, "magnetic_order": "none"}, "notes_on_the_results": {"notes": ["The highest energy at which Ba 5p holds most of the states is −9.90 eV, and the next band begins 5.20 eV above that.", "The remaining notes are on the crystal's structure and ground state.", "The crystal lies 26 meV per atom above another structure of this formula, one from the Materials Project in space group C222."]}, "run_times": {"this_property": ["Our DFT code, r²SCAN single point with density of states, 2 runs (18 atoms, 90 k-points, 792-point k-mesh for the density of states): 31 s each on 16 vCPUs (AMD EPYC).", "Of these, the runs added for the analysis of the shells (methods run: r²SCAN) used 8.3 vCPU-minutes.", "Of these, the runs added for the analysis of the band edges (methods run: r²SCAN) used 8.3 vCPU-minutes.", "A calculation may also rest on runs that weren't added for it."]}}